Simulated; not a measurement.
{"formula": "La6RuAu5", "space_group": "Immm", "property": "Mössbauer parameters", "of": {"nucleus": "197Au"}, "method": {"name": "r²SCAN", "program": "dft", "known_error": "Those of linear gold(I) were 11 to 38% too small, and those of square-planar gold(III) up to 1.9 mm/s off, most of all where the measured one is near zero."}, "notes": ["Spin–orbit coupling is left out, which can move the gradients at and beside Au. In our tests it moved some heavy elements' by next to nothing, and Bi's in Bi₂Se₃ by over half.", "The line was fitted to shifts from −1.47 to +2.45 mm/s, so one outside that range may be further off."], "caution": "Some of these results are doubtful; see the notes after them.", "values": {"sites": {"Au1": {"isomer_shift_mm_per_s": null, "quadrupole_splitting_mm_per_s": 0.77, "Vzz_1e21_V_per_m2": 6.72, "asymmetry": 0.73, "Vzz_axis": "along c"}, "Au2": {"isomer_shift_mm_per_s": null, "quadrupole_splitting_mm_per_s": -0.43, "Vzz_1e21_V_per_m2": -3.83, "asymmetry": 0.62, "Vzz_axis": "along c"}, "Au3": {"isomer_shift_mm_per_s": null, "quadrupole_splitting_mm_per_s": -0.4, "Vzz_1e21_V_per_m2": -3.74, "asymmetry": 0.15, "Vzz_axis": "along c"}}}, "structure": {"cell": {"a": 5.247, "b": 7.445, "c": 15.925}, "sites": [["La", "4g", 0, 0.2312, 0], ["La", "8l", 0, 0.2602, 0.3428], ["Ru", "2b", 0, 0.5, 0.5], ["Au", "2c", 0.5, 0.5, 0], ["Au", "4i", 0, 0, 0.1854], ["Au", "4j", 0.5, 0, 0.3307]], "relaxed_in": "r²SCAN", "starting_structure": "a calculated one from the Alexandria database"}, "ground_state": {"method": "r²SCAN", "program": "dft", "energy_above_hull_meV_per_atom": 73, "magnetic_order": "none"}, "notes_on_the_results": {"notes": ["The parameters are for atoms at rest. Velocities are for the γ ray of 77.3 keV. The splitting has the sign of eQVzz, for the ground level's tabulated quadrupole moment Q of +547 mb (Stone, IAEA, INDC(NDS)-0833, 2021). A site's number counts its element's sites in the structure's order.", "At Au1 the isomer shift comes out as +7.02 mm/s.", "At Au1, a coarser mesh of k-points changes the quadrupole splitting by 0.05 mm/s.", "At Au2 the isomer shift comes out as +6.80 mm/s.", "At Au2, a coarser mesh of k-points changes the quadrupole splitting by 0.05 mm/s.", "At Au3 the isomer shift comes out as +6.45 mm/s.", "At Au3, a coarser mesh of k-points changes the quadrupole splitting by 0.04 mm/s.", "By Löwdin's projections in the DFT code, Au1's d orbitals hold 9.60 electrons, and dxy + dx²−y² − (dxz + dyz)/2 − dz² is +0.01, with z along the axis of Vzz; Au2's d orbitals hold 9.59 electrons, and dxy + dx²−y² − (dxz + dyz)/2 − dz² is −0.01, with z along the axis of Vzz; Au3's d orbitals hold 9.61 electrons, and dxy + dx²−y² − (dxz + dyz)/2 − dz² is 0.00, with z along the axis of Vzz. These counts move charge from anions to cations, so they compare only between sites with like neighbours, and to about 0.03 electron. A positive imbalance makes Vzz more positive, but uneven p orbitals, which aren't counted, often outweigh it.", "The isomer shift is against a source in Pt, from the density at the nucleus by a straight line that is fitted to the measured shifts of 12 sites. It misses those by nearly a fifth of their range, so the shift isn't given as a value."]}, "run_times": {"this_property": ["r²SCAN single point with electric field gradients (12 atoms, 576 k-points): 2.7 min on 4 vCPUs (Intel Xeon).", "r²SCAN single point with electric field gradients on a coarser k-mesh as a check (12 atoms, 320 k-points): 66 s on 4 vCPUs (Intel Xeon).", "r²SCAN single point (12 atoms, 320 k-points): 16 s on 16 vCPUs (AMD EPYC).", "Together these used 20 vCPU-minutes."]}}